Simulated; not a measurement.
{"formula": "Cd2RuF8", "space_group": "C2/m", "property": "orbital make-up of the electronic states", "method": {"name": "r²SCAN, with Löwdin's projections of the states", "program": "our DFT code", "known_error": "In our tests on 61 crystals, our DFT code and VASP agreed within 0.05 eV on a centre and 1 point on a share nine times in ten, but another choice of orbitals often changes a share by 10 to 60% of itself, and typically moves a centre by 0.1 eV, or by 0.3 for an early metal's d and 0.7 for a metal's p."}, "notes": ["Our DFT code projects the states on free atoms' orbitals, made orthogonal by Löwdin's method, and our own script averages over energy, so counts and shares are approximate.", "A shell's centre is the mean energy of the middle 80% of its filled states, over all its element's atoms, and its marks are the means around their 10% and 90% points. Its count includes its share of the bonds, so a formally empty shell has one too.", "What a shell has below the lowest energy that is counted, as in the 2s bands of N, O and F, is left out, so its count can be short.", "In our tests against measurement (in arXiv:1505.05245 and arXiv:2007.11150), r²SCAN put the d states of Zn and Cd 1.6 to 3.2 eV too high.", "Energies are from the valence-band top, and states are counted down to −12 eV, or −17 for Cd 4d. A shell may have gaps between its marks, so its centre is a mean and needn't be a level. Weight in a distant band can pull a mark far out, and the centre too.", "The shares of the highest filled and the lowest empty state are means over any states that are degenerate with them. Those within 0.3 eV can differ, since a flatter band nearby can outweigh that state.", "The rest of the states lies in shells that aren't named, such as most elements' outer s, or in no orbital, as between the atoms. Most metals' empty p shells aren't projected on, so their neighbours' counts and shares take in part of that weight.", "The remaining notes are on the crystal's structure and ground state.", "r²SCAN can choose the wrong magnetic order, or give one to a crystal that really has none."], "caution": "The crystal's structure or ground state is in some doubt; see the notes after the results.", "structure": {"cell": {"a": 9.561, "b": 7.24, "c": 4.45, "beta": 88.96}, "sites": [["Cd", "4i", 0.3621, 0, 0.2463], ["Ru", "2a", 0, 0, 0], ["F", "4i", 0.136, 0, 0.3173], ["F", "4i", 0.4045, 0, 0.7428], ["F", "8j", 0.1136, 0.1911, 0.8233]], "relaxed_in": "r²SCAN", "starting_structure": "a calculated one from the Alexandria database"}, "values": {"filled_shells": {"Cd 4d": {"electrons_per_atom": 9.9, "centre_eV": -7.26, "lower_mark_eV": -8.1, "upper_mark_eV": -4.9}, "Ru 4d": {"electrons_per_atom": 5.5, "centre_eV": -3.93, "lower_mark_eV": -7.5, "upper_mark_eV": -0.2}, "F 2p": {"electrons_per_atom": 5.6, "centre_eV": -4.55, "lower_mark_eV": -7.1, "upper_mark_eV": -3.0}}, "shares_within_0.3_eV_of_the_valence_band_top_percent": {"Ru 4d": 71, "F 2p": 25, "the rest": 3}, "shares_within_0.3_eV_of_the_conduction_band_bottom_percent": {"Ru 4d": 75, "F 2p": 23, "the rest": 2}, "shares_of_the_highest_filled_state_percent": {"Ru 4d": 71, "F 2p": 26, "the rest": 3}, "shares_of_the_lowest_empty_state_percent": {"Ru 4d": 73, "F 2p": 23, "the rest": 3}}, "ground_state": {"method": "r²SCAN", "program": "our DFT code", "energy_above_hull_meV_per_atom": 46, "magnetic_order": "antiferromagnetic", "kind_of_order_is_decided_in_this_method": false}, "notes_on_the_results": {"notes": ["The remaining notes are on the crystal's structure and ground state.", "The magnetic order is undecided, since the lowest states are too close to rank with confidence.", "Without a U, the gap in r²SCAN of a compound with moments on an open d shell can be several times too narrow.", "The ground state leaves out spin–orbit coupling, which is strong on Ru, and can change or remove the moments, and with them the order and any gap."]}, "run_times": {"this_property": ["Our DFT code, r²SCAN single point with density of states (22 atoms, 5×5×5 k-mesh, 10×10×10 k-mesh for the density of states, spin-polarised): 2.2 min on 16 vCPUs (Intel Xeon)."]}}